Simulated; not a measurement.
{"formula": "BeS", "space_group": "F-43m", "property": "relaxed structure and ground state", "method": {"name": "rVV10", "program": "VASP 6.6.1", "in_general": "The crystal is relaxed with density functional theory in VASP, a plane-wave PAW code, using rVV10, a nonlocal van der Waals functional, with spin. DFT starts from a learned potential's guess (PET-MAD or PET-OMat) where that lies near the starting structure, and from the starting structure too where the guess goes far. A few collinear magnetic orders are tried wherever a moment survives, and the relaxation keeps the starting symmetry unless such an order lowers it. All this is at 0 K, for perfectly ordered crystals, without zero-point energy, spin–orbit coupling or a Hubbard U. VASP gives the energies, forces and stresses, and our own optimiser moves the atoms and the cell, with the stress corrected for the finite cutoff."}, "structure": {"cell": {"a": 4.887}, "sites": [["Be", "4a", 0, 0, 0], ["S", "4c", 0.25, 0.25, 0.25]], "relaxed_in": "rVV10", "starting_structure": "a measured one from the Crystallography Open Database", "before_relaxation": {"space_group": "F-43m", "cell": {"a": 4.85}, "sites": [["Be", "4a", 0, 0, 0], ["S", "4c", 0.25, 0.25, 0.25]]}}, "values": {"volume_Å3_per_atom": 14.59, "density_g_per_cm3": 2.34, "formation_energy_eV_per_atom": -1.137, "band_gap_eV": 3.19, "least_direct_gap_eV": 5.6, "magnetic_order": "none"}, "measured": ["Measured at an unlisted temperature: a = 4.850 Å (Wyckoff, Crystal Structures, volume 1, 1963; COD 9008836). That cell is probably in the old kX units, and so may be 0.2% too short. The relaxed volume is 2.3% larger."], "notes_on_the_results": {"notes": ["Relaxed BeS: space group F-43m, 2 atoms in the primitive cell, 14.59 Å³ per atom, 2.34 g/cm³", "Neighbours: Be has 4 S at 2.12 Å [BeS₄ tetrahedron]. S has 4 Be at 2.12 Å. The shortest Be–Be distance is 3.46 Å.", "Formation energy: −1.137 eV per atom, from hcp Be (space group P6_3/mmc) and orthorhombic S₈ (space group Fddd).", "Magnetism: no moments survive from a start with parallel spins.", "Band gap (rVV10): 3.19 eV, indirect, from Γ to X. The least direct gap is 5.60 eV, at a point near k = (0.08, 0.06, 0.01). Here k is in the reciprocal axes of the conventional cell."]}, "run_times": {"this_calculation": ["VASP, rVV10 single point, 2 runs (2 atoms): 7 s (9×9×9 k-mesh) and 9 s (6×6×6 k-mesh, spin-polarised, light settings) on 16 vCPUs.", "The learned potential PET-OMat, finite-difference Hessian to precondition DFT's relaxation (2 atoms): 11 s on 4 vCPUs (Intel Xeon).", "VASP, rVV10 relaxation (2 atoms, 6×6×6 k-mesh, 3 steps): 13 s on 16 vCPUs (AMD EPYC).", "VASP, rVV10 single point with band energies (2 atoms, 7×7×7 k-mesh, bands at 142 k-points): 23 s on 16 vCPUs (AMD EPYC).", "Together these used 15 vCPU-minutes."]}}